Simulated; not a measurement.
{"title": "PH₃(g) + CH₃* → PH₂* + CH₄(g), at a surface In atom on InSb(110)", "sort": "exchange with a surface group", "process": "epitaxy on InSb from the vapour, or its doping, pretreatment or contamination", "equation": "PH₃(g) + CH₃* → PH₂* + CH₄(g)", "surface": "InSb(110): unreconstructed, and the face of cleavage rather than the usual one of growth. It is clean but for the reacting site. The site is two bonded surface atoms (In and Sb), of which the first bears CH₃ and the second H. The step takes place at the first of those two atoms. In the equation, * marks a group on the surface.", "molecules": ["phosphine"], "series": [{"series": "exchange with a surface group, as the crystal changes (reaction: PH₃(g) + CH₃* → PH₂* + CH₄(g); face: (110); cover of the other sites: none; other atom's group: H)", "what_changes": "the crystal", "here": "InSb, at a surface In atom"}, {"series": "exchange with a surface group, as the reaction changes (crystal: InSb; face: (110); cover of the other sites: none; other atom's group: H; at a surface In atom)", "what_changes": "the reaction", "here": "PH₃(g) + CH₃* → PH₂* + CH₄(g)"}], "method": {"slab": "The slab has 5 atomic layers, and was built at the bulk's r²SCAN+rVV10 lattice constants. Its lowest layer is held, as is the underside's ending of H. The top's reconstruction and cover were chosen, and weren't tested against others. For this record DFT relaxed all but the 24 held atoms of the slab's 77 (In₃₀Sb₃₀CH₁₆), in a periodic cell of 13.83 by 13.04 Å at 90° (1.80 nm²) that is 27.5 Å high.", "dft": "Plane-wave PAW DFT in our DFT code, with a cutoff of 510 eV (around which the plane waves fade out), a 2×2 mesh of k-points shifted from Γ by 0.5 and 0.5 of a step, Gaussian smearing of 0.02 eV and a dipole correction. Each gas is one molecule in a box, at the same cutoff. Structures were converged on r²SCAN+rVV10's own forces, to 0.03 eV/Å unless a doubt says otherwise, by our optimiser, in which a learned potential only chooses the next point. Each energy is then a single point with a search for lower electronic states, magnetic ones included. The values in HSE06-D3(BJ), rev-vdW-DF2, RPBE and ωB97M-V are such single points on r²SCAN+rVV10's structures, and not those methods' own minima or saddles. RPBE has no dispersion term, so can put a state that dispersion binds, as it does a large adsorbed molecule, far too high.", "search": "Paths were searched with the potential PET-MAD (PET-MAD-S 1.6, learned from r²SCAN without spin), with D3(BJ) added. From 1 choice of reacting atoms it relaxed 112 poses with the bonds half made, tried to climb from 16 of them to saddles, and drove the bonds from 10 other starts, and found 10 paths, repeats included. 3 of the lowest paths were then tried in DFT. The record gives one that runs downhill from the gas if there is one, and otherwise the lowest, preferring those without side reactions. Each saddle has a negative curvature in DFT, and was followed down on both sides. A lower path, or another reaction altogether, may exist. Any barrier between the gas and the path's start wasn't searched for in DFT.", "zero_point_terms": "They are harmonic, from the vibrations of 13 atoms at and around the reacting bonds, with all the others held. Each is for r²SCAN+rVV10's own states, and needn't suit a method whose value is between others.", "warnings": "The optimiser's points go through the program's interface for dynamics, which can warn of a trajectory's energy whenever the search jumps to an unrelated structure. A real change of electronic state at a given structure shows against its single point, and is then listed as a doubt."}, "known_errors": ["This sort of step hasn't been checked against measurements. Where 17 of our saddles' energies from the gas were set against experiments, mostly for small molecules on silicon and metals, r²SCAN+rVV10 was off by 0.38 eV on average (70% of their mean size), and too low in 16. On the same structures the error was 0.30 eV (55%) in rev-vdW-DF2, 0.28 eV (51%) in RPBE.", "In 94 random steps of this kind, a second search with two to four times the tries found a path more than 0.1 eV lower, or one with no barrier, in 6, where barriers averaged 1.0 eV. Six slower ones hadn't ended, and neither search can find a mechanism that wasn't among its routes.", "On our structures, mostly of non-metals, VASP's single points repeated 133 of r²SCAN+rVV10's barriers to 0.008 eV on average (1% of their mean size), and 159 reaction energies to 0.012 eV (1%). A finer k-mesh moved such values by under 0.01 eV on average (under 1%), and by 0.17 eV at most.", "Energies are electronic ones, extrapolated to no smearing, with no zero-point, thermal or entropy terms and no spin–orbit coupling. They hold for this slab and coverage, and the slab's size wasn't varied for this case."], "reacting_bonds": {"site_and_mechanism": "the molecule's H atom bonds to the surface group's C atom, and the rest of the molecule stays on the surface", "bonds_to_form": ["H79–C74"], "bonds_to_break": ["P78–H79", "In8–C74"], "pairs_that_the_search_drew_together": ["P78–In8"]}, "outcome": "One saddle was found on the path.", "values": [{"quantity": "barrier", "definition": "The energy of the saddle less that of the path's start.", "eV": {"r²SCAN+rVV10": 1.09, "HSE06-D3(BJ)": 1.17, "rev-vdW-DF2": 1.07, "RPBE": 1.18, "ωB97M-V": 1.4}, "agreement": "The slab's 4 methods with dispersion span 0.33 eV, or 30% of r²SCAN+rVV10's value.", "zero_point_term_to_add_eV": {"r²SCAN+rVV10": -0.08}}, {"quantity": "saddle's energy from the gas", "definition": "The energy of the saddle less that of the reactants apart. It's negative where the saddle lies below the gas's level.", "eV": {"r²SCAN+rVV10": 0.41, "HSE06-D3(BJ)": 0.34, "rev-vdW-DF2": 0.51, "RPBE": 1.05, "ωB97M-V": 0.7}, "agreement": "The slab's 4 methods with dispersion agree on the sign, and span 0.36 eV, or 88% of r²SCAN+rVV10's value. RPBE, without dispersion, has the same sign as r²SCAN+rVV10.", "zero_point_term_to_add_eV": {"r²SCAN+rVV10": -0.02}}, {"quantity": "reverse barrier", "definition": "The energy of the saddle less that of the path's end.", "eV": {"r²SCAN+rVV10": 1.33, "HSE06-D3(BJ)": 1.38, "rev-vdW-DF2": 1.39, "RPBE": 1.57, "ωB97M-V": 1.56}, "agreement": "The slab's 4 methods with dispersion span 0.23 eV, or 17% of r²SCAN+rVV10's value.", "zero_point_term_to_add_eV": {"r²SCAN+rVV10": -0.11}}, {"quantity": "adsorption energy", "definition": "The energy of the path's start less that of the reactants apart. It's negative where the gas binds, before it reacts. Only places near the reacting sites were searched.", "eV": {"r²SCAN+rVV10": -0.69, "HSE06-D3(BJ)": -0.83, "rev-vdW-DF2": -0.56, "RPBE": -0.12, "ωB97M-V": -0.7}, "agreement": "The slab's 4 methods with dispersion agree on the sign, and span 0.27 eV, or 39% of r²SCAN+rVV10's value. RPBE, without dispersion, has the same sign as r²SCAN+rVV10.", "zero_point_term_to_add_eV": {"r²SCAN+rVV10": 0.06}}, {"quantity": "reaction energy", "definition": "The energy of the products apart less that of the reactants apart. It's negative where the step releases energy. The surface after was relaxed from this path's end, and may not be in its lowest form.", "eV": {"r²SCAN+rVV10": -0.7, "HSE06-D3(BJ)": -0.76, "rev-vdW-DF2": -0.71, "RPBE": -0.64, "ωB97M-V": -0.58}, "agreement": "The slab's 4 methods with dispersion agree on the sign, and span 0.18 eV, or 26% of r²SCAN+rVV10's value. RPBE, without dispersion, has the same sign as r²SCAN+rVV10.", "zero_point_term_to_add_eV": {"r²SCAN+rVV10": 0.06}}, {"quantity": "reaction energy to the lowest product found", "definition": "The same equation's energy, to the lowest product of a separate search over sites and conformers, which a learned potential proposed and DFT relaxed. No path to that product was calculated. This case's series take this value. In it In8 is bonded to P78, Sb5, Sb20 and Sb4; P78 is bonded to H80, H81 and In8.", "eV": {"r²SCAN+rVV10": -0.93, "HSE06-D3(BJ)": -1.0, "rev-vdW-DF2": -0.9, "RPBE": -0.85, "ωB97M-V": -0.87}, "agreement": "The slab's 4 methods with dispersion agree on the sign, and span 0.13 eV, or 14% of r²SCAN+rVV10's value. RPBE, without dispersion, has the same sign as r²SCAN+rVV10."}, {"quantity": "reaction energy before anything leaves", "definition": "The energy of the path's end less that of the reactants apart.", "eV": {"r²SCAN+rVV10": -0.93, "HSE06-D3(BJ)": -1.04, "rev-vdW-DF2": -0.88, "RPBE": -0.51, "ωB97M-V": -0.86}, "agreement": "The slab's 4 methods with dispersion agree on the sign, and span 0.18 eV, or 19% of r²SCAN+rVV10's value. RPBE, without dispersion, has the same sign as r²SCAN+rVV10.", "zero_point_term_to_add_eV": {"r²SCAN+rVV10": 0.09}}, {"quantity": "desorption energy of what leaves", "definition": "The energy of the products apart less that of the path's end. It includes the surface's relaxation afterwards, and no barrier to it was searched for.", "eV": {"r²SCAN+rVV10": 0.23, "HSE06-D3(BJ)": 0.28, "rev-vdW-DF2": 0.17, "RPBE": -0.13, "ωB97M-V": 0.28}, "agreement": "The slab's 4 methods with dispersion agree on the sign, and span 0.11 eV, or 48% of r²SCAN+rVV10's value. RPBE, without dispersion, has the opposite sign to r²SCAN+rVV10.", "zero_point_term_to_add_eV": {"r²SCAN+rVV10": -0.03}}], "rate_constants": {"about": "log₁₀ of rates in s⁻¹ over one saddle at one site, by harmonic transition-state theory. Each takes its method's energies, and r²SCAN+rVV10's quantum vibrations of the atoms that the zero-point terms cover, with those under 50 cm⁻¹ raised to that. The spread is that of the methods with dispersion. It isn't the whole error, since tunnelling, other paths, anharmonic motion and the other atoms' entropy are left out. None is given where a barrier is too low for the theory, or from a molecule that the method binds by under 3kT. They haven't been checked against measurements, and aren't rates of growth or etching.", "tables": [{"of": "From the gas over the saddle. It's for a free site and an ideal gas at 1 Torr, and holds while adsorbed molecules mostly desorb again. None is given where they would mostly fill the site.", "rates": [{"celsius": 300, "log10_per_second": {"r²SCAN+rVV10": -2.1, "HSE06-D3(BJ)": -1.5, "rev-vdW-DF2": -3.1, "RPBE": -7.8, "ωB97M-V": -4.7}, "spread_in_decades": 3.2}, {"celsius": 400, "log10_per_second": {"r²SCAN+rVV10": -1.5, "HSE06-D3(BJ)": -1.1, "rev-vdW-DF2": -2.3, "RPBE": -6.4, "ωB97M-V": -3.7}, "spread_in_decades": 2.6}, {"celsius": 500, "log10_per_second": {"r²SCAN+rVV10": -1.1, "HSE06-D3(BJ)": -0.7, "rev-vdW-DF2": -1.8, "RPBE": -5.3, "ωB97M-V": -3.0}, "spread_in_decades": 2.3}]}, {"of": "From the path's start over the saddle. The molecule can desorb instead, so this doesn't rank gases by how readily they react.", "rates": [{"celsius": 300, "log10_per_second": {"r²SCAN+rVV10": 2.4, "HSE06-D3(BJ)": 1.7, "rev-vdW-DF2": 2.6, "RPBE": null, "ωB97M-V": -0.3}, "spread_in_decades": 2.9}, {"celsius": 400, "log10_per_second": {"r²SCAN+rVV10": 3.7, "HSE06-D3(BJ)": 3.1, "rev-vdW-DF2": 3.9, "RPBE": null, "ωB97M-V": 1.4}, "spread_in_decades": 2.5}, {"celsius": 500, "log10_per_second": {"r²SCAN+rVV10": 4.7, "HSE06-D3(BJ)": 4.2, "rev-vdW-DF2": 4.9, "RPBE": null, "ωB97M-V": 2.7}, "spread_in_decades": 2.2}]}, {"of": "Backwards from the path's end over the saddle. The molecule can desorb instead, so this doesn't rank gases by how readily they react.", "rates": [{"celsius": 300, "log10_per_second": {"r²SCAN+rVV10": -0.7, "HSE06-D3(BJ)": -1.1, "rev-vdW-DF2": null, "RPBE": null, "ωB97M-V": -2.7}}, {"celsius": 400, "log10_per_second": {"r²SCAN+rVV10": 0.8, "HSE06-D3(BJ)": 0.5, "rev-vdW-DF2": null, "RPBE": null, "ωB97M-V": -0.9}}, {"celsius": 500, "log10_per_second": {"r²SCAN+rVV10": 2.0, "HSE06-D3(BJ)": 1.7, "rev-vdW-DF2": null, "RPBE": null, "ωB97M-V": 0.5}}]}]}, "states": {"about": "All of these are r²SCAN+rVV10's, unless a key names another method. An atom's number is its place in the cell, and a bonded neighbour is any atom within about 1.3 times the sum of the covalent radii, which at a saddle can be a mere contact. Energies count from the surface before the step, with any arriving gas far away. An imaginary wavenumber is from DFT's curvature along a direction that the optimiser's model gave, so its size is a lower limit. Stiff vibrations are the harmonic ones above 1300 cm⁻¹, of the atoms around the reacting bonds alone. A slab's gap and edges are those of the whole thin slab at its k-points, surface states and underside included, so they aren't the material's own. Those points omit Γ, so they can overstate even the slab's gap, and serve only to compare states. Where a molecule has no bound empty level, its LUMO is a state of its box. The dipole is the whole cell's, and is positive where its positive end is on top.", "in_order": [{"state": "the surface before the step", "is": "a minimum", "lengths_Å": {"In8–C74": 2.17}, "stiff_vibrations_per_cm": [1443, 1444, 1930, 3031, 3123, 3133], "bonded_neighbours_Å": {"In8": "C74 2.17, Sb5 2.83, Sb20 2.84, Sb4 2.97", "C74": "H75 1.09, H76 1.09, H77 1.09, In8 2.17"}, "bader_charges_e": {"In8": 0.76, "C74": -0.36}, "gap_eV": {"r²SCAN+rVV10": 1.49, "HSE06-D3(BJ)": 1.81}, "band_edges_from_the_vacuum_eV": {"r²SCAN+rVV10": {"highest_filled": -5.0, "lowest_empty": -3.51}, "HSE06-D3(BJ)": {"highest_filled": -5.14, "lowest_empty": -3.33}}, "dipole_e_Å": 0.28}, {"state": "the arriving gas", "is": "a molecule of PH₃", "lengths_Å": {"P78–H79": 1.42}, "stiff_vibrations_per_cm": [2395, 2403, 2405], "bonded_neighbours_Å": {"P78": "H79 1.42, H80 1.42, H81 1.42", "H79": "P78 1.42"}, "bader_charges_e": {"P78": 1.52, "H79": -0.51}, "homo_lumo_gap_eV": {"r²SCAN+rVV10": 6.77, "HSE06-D3(BJ)": 6.92}}, {"state": "the path's start", "is": "a minimum", "energy_eV": -0.69, "lengths_Å": {"H79–C74": 3.24, "P78–H79": 1.41, "In8–C74": 2.18, "P78–In8": 4.67}, "bonded_neighbours_Å": {"In8": "C74 2.18, Sb5 2.82, Sb20 2.85, Sb4 2.96", "C74": "H75 1.09, H76 1.09, H77 1.09, In8 2.18", "P78": "H79 1.41, H81 1.41, H80 1.41, In9 2.77", "H79": "P78 1.41"}, "bader_charges_e": {"In8": 0.75, "C74": -0.37, "P78": 1.56, "H79": -0.49, "sum over the atoms from the gas": 0.09}, "gap_eV": {"r²SCAN+rVV10": 1.51, "HSE06-D3(BJ)": 1.83}, "dipole_e_Å": 0.6, "other_bonds_since_the_reactants": "In9–P78 formed"}, {"state": "the saddle", "is": "a saddle", "energy_eV": 0.41, "lengths_Å": {"H79–C74": 1.45, "P78–H79": 1.75, "In8–C74": 2.4, "P78–In8": 3.69}, "angles_deg": {"P78–H79–C74": 162, "In8–C74–H79": 73}, "imaginary_wavenumber_per_cm": 1260, "bonded_neighbours_Å": {"In8": "C74 2.40, Sb5 2.78, Sb20 2.82, Sb4 2.96", "C74": "H76 1.09, H77 1.09, H75 1.10, In8 2.40", "P78": "H81 1.41, H80 1.42, H79 1.75, In9 2.61", "H79": "P78 1.75"}, "bader_charges_e": {"In8": 0.71, "C74": -0.41, "P78": 0.79, "H79": 0.18}, "gap_eV": {"r²SCAN+rVV10": 1.53, "HSE06-D3(BJ)": 1.85}, "dipole_e_Å": 0.46, "other_bonds_since_the_reactants": "In9–P78 formed"}, {"state": "the path's end", "is": "a minimum", "energy_eV": -0.93, "lengths_Å": {"H79–C74": 1.09, "P78–H79": 3.28, "In8–C74": 3.21, "P78–In8": 5.17}, "bonded_neighbours_Å": {"In8": "Sb5 2.74, Sb20 2.78, Sb4 2.88", "C74": "H76 1.09, H77 1.09, H79 1.09, H75 1.09", "P78": "H80 1.42, H81 1.42, In9 2.55", "H79": "C74 1.09"}, "bader_charges_e": {"In8": 0.54, "C74": -0.03, "P78": 0.69, "H79": 0.01}, "gap_eV": {"r²SCAN+rVV10": 1.5, "HSE06-D3(BJ)": 1.82}, "dipole_e_Å": 0.24, "other_bonds_since_the_reactants": "In9–P78 formed"}, {"state": "the surface after the step", "is": "a minimum", "lengths_Å": {"P78–In8": 5.23}, "stiff_vibrations_per_cm": [1941, 2355, 2371], "bonded_neighbours_Å": {"In8": "Sb5 2.74, Sb20 2.78, Sb4 2.87", "P78": "H80 1.42, H81 1.42, In9 2.55"}, "bader_charges_e": {"In8": 0.5, "P78": 0.69}, "gap_eV": {"r²SCAN+rVV10": 1.48, "HSE06-D3(BJ)": 1.8}, "band_edges_from_the_vacuum_eV": {"r²SCAN+rVV10": {"highest_filled": -5.13, "lowest_empty": -3.65}, "HSE06-D3(BJ)": {"highest_filled": -5.26, "lowest_empty": -3.47}}, "dipole_e_Å": 0.15, "other_bonds_since_the_reactants": "In9–P78 formed"}, {"state": "the leaving gas", "is": "a molecule of CH₄", "lengths_Å": {"H79–C74": 1.09}, "bonded_neighbours_Å": {"C74": "H76 1.09, H79 1.09, H77 1.09, H75 1.09", "H79": "C74 1.09"}, "bader_charges_e": {"C74": 0.02, "H79": -0.01}, "homo_lumo_gap_eV": {"r²SCAN+rVV10": 9.73, "HSE06-D3(BJ)": 10.18}}]}, "structures": {"about": "Positions in Å of the reacting groups and the atoms that hold them, with the vacuum along +z. The slab is periodic in its plane, so two bonded atoms may be printed a cell apart. The minima and saddles are r²SCAN+rVV10's.", "the path's start": "Sb4 2.39 4.95 16.45; Sb5 6.92 4.50 16.97; In8 4.91 6.47 16.78; In9 9.17 6.05 16.32; Sb20 4.64 7.98 14.38; C74 4.61 7.75 18.52; H75 3.59 8.12 18.53; H76 4.81 7.19 19.44; H77 5.30 8.60 18.46; P78 9.05 7.71 18.54; H79 7.80 8.26 18.88; H80 9.83 8.89 18.63; H81 9.38 7.13 19.78", "the saddle": "Sb4 2.40 4.99 16.46; Sb5 6.98 4.35 16.92; In8 5.05 6.31 16.54; In9 9.17 6.14 16.50; Sb20 4.67 8.04 14.34; C74 4.86 7.78 18.42; H75 3.80 7.72 18.10; H76 4.89 7.35 19.43; H77 5.06 8.85 18.46; P78 8.01 7.53 18.38; H79 6.27 7.59 18.17; H80 8.55 8.73 18.90; H81 8.15 6.72 19.53", "the path's end": "Sb4 2.29 4.96 16.40; Sb5 7.00 4.45 17.00; In8 4.94 6.05 16.15; In9 9.20 6.28 16.73; Sb20 4.66 8.10 14.28; C74 4.87 7.89 18.79; H75 4.02 7.93 18.11; H76 4.93 6.91 19.27; H77 4.72 8.66 19.54; P78 9.04 7.90 18.70; H79 5.80 8.10 18.26; H80 10.42 8.25 18.63; H81 9.28 6.86 19.65"}, "run_times": ["relaxations with the learned potential PET-MAD and D3(BJ) (77 atoms): 34 s on 8 vCPUs (AMD EPYC).", "search for the step's paths with the learned potential PET-MAD and D3(BJ), 2 runs (81 atoms): 909 to 1,714 s each on 16 vCPUs (AMD EPYC, Intel Xeon).", "r²SCAN+rVV10 relaxation in our DFT code, with the learned potential PET-MAD choosing the steps, 11 runs (76 to 81 atoms): 115 to 187 s each on 16 vCPUs (AMD EPYC, Intel Xeon).", "r²SCAN+rVV10 single point in our DFT code, with a search for lower electronic states, 14 runs (76 to 81 atoms): 138 to 422 s each on 16 vCPUs (AMD EPYC, AMD EPYC 9755, Intel Xeon).", "r²SCAN+rVV10 relaxation of a molecule in our DFT code, with the learned potential PET-MAD choosing the steps, 3 runs (4 to 5 atoms): 12 to 35 s each on 8 vCPUs (AMD EPYC, Intel Xeon).", "r²SCAN+rVV10 single point of a molecule in our DFT code, with a search for lower electronic states, 2 runs (4 to 5 atoms): 16 to 36 s each on 8 vCPUs (AMD EPYC, Intel Xeon).", "r²SCAN+rVV10 search for saddles and their ends in our DFT code, with the learned potential PET-MAD choosing the steps (81 atoms): 1,254 s on 16 vCPUs (AMD EPYC).", "rev-vdW-DF2 single point of a molecule in our DFT code, with a search for lower electronic states, 2 runs (4 to 5 atoms): 9 to 14 s each on 8 vCPUs (AMD EPYC, AMD EPYC 9755).", "RPBE single point of a molecule in our DFT code, with a search for lower electronic states, 2 runs (4 to 5 atoms): 6 to 10 s each on 8 vCPUs (AMD EPYC, AMD EPYC 9755).", "HSE06-D3(BJ) single point of a molecule in our DFT code, with a search for lower electronic states, 2 runs (4 to 5 atoms): 10 to 16 s each on 8 vCPUs (AMD EPYC, AMD EPYC 9755).", "ωB97M-V single point of a molecule in our DFT code, with a search for lower electronic states, 2 runs (4 to 5 atoms): 29 to 56 s each on 8 vCPUs (AMD EPYC, AMD EPYC 9755).", "rev-vdW-DF2 single point in our DFT code, with a search for lower electronic states, 2 runs (76 to 77 atoms): 83 to 110 s each on 16 vCPUs (AMD EPYC).", "RPBE single point in our DFT code, with a search for lower electronic states, 2 runs (76 to 77 atoms): 155 to 206 s each on 16 vCPUs (AMD EPYC, Intel Xeon).", "HSE06-D3(BJ) single point in our DFT code, with a search for lower electronic states, 2 runs (76 to 77 atoms): 35 to 41 s each on one H100.", "ωB97M-V single point in our DFT code, with a search for lower electronic states, 2 runs (76 to 77 atoms): 93 to 104 s each on one H100.", "rev-vdW-DF2 single points on 4 structures in our DFT code, with a search for lower electronic states (81 atoms): 678 s on 16 vCPUs (Intel Xeon).", "RPBE single points on 4 structures in our DFT code, with a search for lower electronic states (81 atoms): 508 s on 16 vCPUs (AMD EPYC).", "HSE06-D3(BJ) single points on 4 structures in our DFT code, with a search for lower electronic states (81 atoms): 115 s on one H100.", "ωB97M-V single points on 4 structures in our DFT code, with a search for lower electronic states (81 atoms): 378 s on one H100.", "r²SCAN+rVV10 force constants by finite differences in our DFT code, 5 runs (76 to 81 atoms): 1,491 to 5,100 s each on 16 vCPUs (AMD EPYC, AMD EPYC 9755, Intel Xeon Platinum 8259CL).", "r²SCAN+rVV10 force constants by finite differences in our DFT code, 2 runs (4 to 5 atoms): 36 to 101 s each on 8 vCPUs (AMD EPYC, AMD EPYC 9755).", "search for the lowest product with the learned potential PET-MAD and D3(BJ), 2 runs (81 atoms): 96 to 100 s each on 16 vCPUs (Intel Xeon)."]}